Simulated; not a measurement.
{"formula": "C6H24B2CrN2", "space_group": "C2/c", "property": "effective masses", "method": {"name": "r²SCAN+rVV10 without spin–orbit coupling or phonons, as the bare bands' conductivity masses, averaged over each edge's carriers at 300 K", "program": "The DFT code and BoltzTraP2 26.3.1"}, "notes": ["A carrier's mass is the harmonic mean over directions.", "The distance to the next band is the least at one k-point, among the states within 0.1 eV of the edge.", "The moments are held in their order, which a real crystal may have lost at 300 K. Another order, even of nearly the same energy, can halve or double a heavy mass.", "Values are capped at 50 mₑ. A heavier mass is only rough, and the interpolation's noise can make it far too light.", "Coordinates of k are in the reciprocal axes of the conventional cell.", "The remaining notes are on the crystal's structure and ground state.", "Without a U, the gap in r²SCAN+rVV10 of a compound with moments on an open d shell can be several times too narrow.", "r²SCAN+rVV10 can choose the wrong magnetic order, or give one to a crystal that really has none."], "caution": "Some of these results are doubtful; see the notes after them.", "values": {"electron_mass_mₑ": 9.5, "electron_masses_by_direction_mₑ": {"at 9° from a": 4.9, "along b": 15, "at 9° from the normal to the ab plane": 22}, "electron_density_of_states_mass_mₑ": 9.6, "effective_density_of_conduction_states_at_300_K_per_cm3": 7.5e+20, "conduction_bottom_at": "near k = (0.64, 0, −0.46)", "distance_to_the_next_conduction_band_of_its_spin_eV": 0.69, "hole_mass_mₑ": "over 50", "hole_masses_by_direction_mₑ": {"along b": "over 50", "along a": "over 50", "normal to the ab plane": "over 50"}, "hole_density_of_states_mass_mₑ": 21, "effective_density_of_valence_states_at_300_K_per_cm3": 2.4e+21, "valence_top_at": "zone-boundary point k = (0, 1, 0.5)", "distance_to_the_next_valence_band_of_its_spin_eV": 0.43}, "structure": {"cell": {"a": 8.369, "b": 15.641, "c": 9.366, "beta": 115.78}, "sites": [["N", "8f", 0.1865, 0.1259, 0.2867], ["H", "8f", 0.0578, 0.3302, 0.5538], ["H", "8f", 0.0763, 0.4422, 0.5897], ["H", "8f", 0.1085, 0.2009, 0.43], ["H", "8f", 0.1024, 0.0393, 0.6179], ["H", "8f", 0.1035, 0.1443, 0.039], ["H", "8f", 0.1491, 0.1547, 0.7185], ["H", "8f", 0.1625, 0.2612, 0.2968], ["H", "8f", 0.148, 0.4297, 0.2365], ["H", "8f", 0.1663, 0.6038, 0.9673], ["H", "8f", 0.1838, 0.946, 0.3565], ["H", "8f", 0.1915, 0.3059, 0.8346], ["H", "8f", 0.2052, 0.4191, 0.8635], ["Cr", "4e", 0, 0.0251, 0.25], ["B", "8f", 0.1985, 0.081, 0.7372], ["C", "8f", 0.0963, 0.2031, 0.3091], ["C", "8f", 0.143, 0.3864, 0.5718], ["C", "8f", 0.2251, 0.1373, 0.1479]], "relaxed_in": "r²SCAN+rVV10", "starting_structure": "a measured one from the Crystallography Open Database"}, "ground_state": {"method": "r²SCAN+rVV10", "program": "dft", "energy_above_hull_meV_per_atom": 243, "magnetic_order": "antiferromagnetic"}, "notes_on_the_results": {"notes": ["The valence band comes within 0.02 eV of its top at a point near k = (0.64, 0, −0.46) too.", "Holes, whose edge lies at the zone-boundary point k = (0, 1, 0.5): 56 mₑ along b, 140 along a and 4900 normal to the ab plane, with a harmonic mean of 120. Their band comes within 0.02 eV of that edge at a point near k = (0.64, 0, −0.46), where the gap counts as direct. Their density-of-states mass, with all bands and valleys, is 20.7 mₑ. At the edge's own wavevector, the next band of its spin lies 0.48 eV lower. Among the states within 0.1 eV of the edge, that vertical distance falls to about 0.43 eV.", "The gap of these bands, 2.44 eV, is well under HSE06's, 4.47, but HSE06 can overstate the gaps of such compounds, so either may be the nearer.", "The remaining notes are on the crystal's structure and ground state.", "Its volume ends 6% smaller than in the measured structure from which it began. The calculation leaves out thermal and zero-point expansion."], "on_the_method": {"known_error": "We have no test on magnets or on crystals of molecules or on bands as narrow as its electrons' and holes', whose masses depend strongly on the functional, and whose real carriers often hop as small polarons."}}, "run_times": {"this_property": ["r²SCAN+rVV10 single point with band energies, 5 runs (70 atoms, 80 k-points, spin-polarised): from 50 s (bands at 2 k-points) to 3.8 min (bands at 320 k-points) on 16 vCPUs, summing to 12 min.", "BoltzTraP2, band interpolation and Boltzmann transport (70 atoms, 6 bands, 225 irreducible k-points): 5 s on 4 vCPUs (AMD EPYC).", "Together these used 3.3 vCPU-hours."]}}